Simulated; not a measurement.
{"series": "Capture at the levels of C_O–Hf_Ga in β-Ga₂O₃", "what_changes": "the charge", "about": "These values are gathered from the members' own records, and the series may have further members that aren't given here. A pair of members is compared in the methods that have both. The methods disagree on it if two put it in opposite orders, each by more than any stated margin, and it's otherwise too close to tell if one is within that margin. Signs are counted likewise. A percentage is null where the mean size is within the margin. Agreement between methods doesn't show that they're right.", "quantities": [{"quantity": "the level above the valence band, in eV", "methods_and_checks": ["DFT, in supercells of 120 to 224 sites, with the screened hybrid HSE06, r²SCAN with 1/ε∞ of exact exchange (DD-r²SCAN), the middle-range hybrid HISS and plain r²SCAN. Each has its own band edges and its own curves, along the line between the two charges' minima. A small v is a vacancy. HSE06's levels passed their lab check, missing 55 measured ones, mostly in Si, Ge and GaN, by 0.13 eV on average (10% of the gap), while HISS's and r²SCAN's failed it. HSE06's differences within a host missed by 0.14 eV, nearly their own mean size, its only three in oxides were about 0.4 eV too shallow, and no gate oxide or silicon nitride was checked."], "members": [{"member": "(+3/+2)", "note": "Its own record has further notes.", "DD-r²SCAN": 2.56, "HISS": 2.56, "r²SCAN": 0.97}, {"member": "(0/-1)", "note": "It lies on site 2 of Ga's 2 kinds (6 O at a mean 2.00 Å in the crystal) and site 2 of O's 3 kinds (4 Ga at a mean 2.01 Å in the crystal). 0 is never the stable charge. Its own record has further notes.", "HSE06": 3.01, "DD-r²SCAN": 3.83, "HISS": 3.71, "r²SCAN": 2.24}]}, {"quantity": "the mean of the two charges' relaxation energies, in eV", "methods_and_checks": ["DFT, in supercells of 120 to 224 sites, with the screened hybrid HSE06, r²SCAN with 1/ε∞ of exact exchange (DD-r²SCAN), the middle-range hybrid HISS and plain r²SCAN. Each has its own band edges and its own curves, along the line between the two charges' minima. A small v is a vacancy. These missed their lab check: 20 in HSE06, mostly in GaN, were too large by 0.17 eV on average (53% of their mean), as an offset and not a factor, though changes within a host were good to 28%."], "members": [{"member": "(+3/+2)", "note": "Its own record has further notes.", "HSE06": 1.43, "DD-r²SCAN": 1.52, "HISS": 1.57, "r²SCAN": 1.29}, {"member": "(0/-1)", "note": "It lies on site 2 of Ga's 2 kinds (6 O at a mean 2.00 Å in the crystal) and site 2 of O's 3 kinds (4 Ga at a mean 2.01 Å in the crystal). 0 is never the stable charge. Its own record has further notes.", "HSE06": 0.98, "DD-r²SCAN": 1.04, "HISS": 1.06, "r²SCAN": 0.92}], "agreement": {"margin": 0.03, "all methods": {"on_each_member's_sign": {"disagree": 0}, "on_each_pair's_order": {"disagree": 0}}, "DD-r²SCAN against HSE06": {"on_each_member's_sign": {"disagree": 0}, "on_each_pair's_order": {"disagree": 0}, "mean_difference": 0.075, "mean_absolute_difference_as_percent_of_the_mean_size": 6.2, "mean_absolute_difference_in_changes_between_members_as_percent_of_their_mean_size": 6.7}, "HISS against HSE06": {"on_each_member's_sign": {"disagree": 0}, "on_each_pair's_order": {"disagree": 0}, "mean_absolute_difference_as_percent_of_the_mean_size": 9.1, "mean_absolute_difference_in_changes_between_members_as_percent_of_their_mean_size": 13.3}, "r²SCAN against HSE06": {"on_each_member's_sign": {"disagree": 0}, "on_each_pair's_order": {"disagree": 0}, "mean_difference": -0.1, "mean_absolute_difference_as_percent_of_the_mean_size": 8.3, "mean_absolute_difference_in_changes_between_members_as_percent_of_their_mean_size": 17.8}}}, {"quantity": "the classical barrier to capturing an electron, in eV, where the level is in the gap and the curves give one under 2.5", "methods_and_checks": ["DFT, in supercells of 120 to 224 sites, with the screened hybrid HSE06, r²SCAN with 1/ε∞ of exact exchange (DD-r²SCAN), the middle-range hybrid HISS and plain r²SCAN. Each has its own band edges and its own curves, along the line between the two charges' minima. A small v is a vacancy. These missed their lab check: half of 16 in HSE06 were 0.12 to 2.3 eV where the measured activation energy is under 0.09, so a high one doesn't show that the real capture is slow."], "members": [{"member": "(+3/+2)", "note": "Its own record has further notes. DD-r²SCAN's, HISS's and r²SCAN's rest on an extended curve.", "r²SCAN": 0.08}, {"member": "(0/-1)", "note": "It lies on site 2 of Ga's 2 kinds (6 O at a mean 2.00 Å in the crystal) and site 2 of O's 3 kinds (4 Ga at a mean 2.01 Å in the crystal). 0 is never the stable charge. Its own record has further notes.", "HSE06": 0.01, "HISS": 0.09, "r²SCAN": 0.01}]}, {"quantity": "the classical barrier to capturing a hole, in eV, where the level is in the gap and the curves give one under 2.5", "methods_and_checks": ["DFT, in supercells of 120 to 224 sites, with the screened hybrid HSE06, r²SCAN with 1/ε∞ of exact exchange (DD-r²SCAN), the middle-range hybrid HISS and plain r²SCAN. Each has its own band edges and its own curves, along the line between the two charges' minima. A small v is a vacancy. These missed their lab check: half of 16 in HSE06 were 0.12 to 2.3 eV where the measured activation energy is under 0.09, so a high one doesn't show that the real capture is slow."], "members": [{"member": "(+3/+2)", "note": "Its own record has further notes.", "HSE06": 0.07, "r²SCAN": 0.01}, {"member": "(0/-1)", "note": "It lies on site 2 of Ga's 2 kinds (6 O at a mean 2.00 Å in the crystal) and site 2 of O's 3 kinds (4 Ga at a mean 2.01 Å in the crystal). 0 is never the stable charge. Its own record has further notes."}]}]}